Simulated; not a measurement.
{"formula": "Sr2IrAl", "space_group": "R3m", "property": "relaxed structure and formation energy", "method": {"name": "r²SCAN+rVV10", "program": "our DFT code", "known_error": "On layered crystals in our tests, it missed measured formation enthalpies by 0.08 eV per atom and volumes by 1.9% on average. Its competing phases and elements may have used any of our builds. Put on one zero, their energies agreed within 0.13 meV per atom in nine of ten, but about one magnetic run in fifty ended in another state."}, "notes": ["A learned potential took the relaxation's first steps, and DFT finished it. No distortion of lower symmetry was looked for, except any that an order of spins or orbitals brings, so the crystal may be unstable against one.", "The values with spin–orbit coupling rest on a further run, with no atom moved. All the others leave it out. In our tests on six compounds, our DFT code and VASP differed by 0.01 eV per atom on average in the coupling's effect on the formation energy.", "The hull is built from a list of measured and predicted phases of these elements, in the same method. Most of those were relaxed by a learned potential and then loosely by DFT, which in a few left the potential's cell as it was.", "In our tests the cohesive energies of 22 transition metals missed by 0.4 eV per atom on average, and a compound carries its elements' errors in proportion.", "The states at the Fermi level are averaged over about 0.1 eV.", "A label such as Sr1 counts that element's sites, in the structure's order.", "The formation energy is relative to fcc Sr (ferromagnetic in r²SCAN+rVV10, unlike the real metal; the moments lower that metal by about 8 meV per Sr atom), fcc Ir and fcc Al.", "Our list of phases has no other structure of this formula, so none was compared."], "structure": {"cell": {"a": 4.265, "c": 24.862}, "sites": [["Sr", "3a", 0, 0, 0], ["Sr", "3a", 0, 0, 0.1732], ["Ir", "3a", 0, 0, 0.4197], ["Al", "3a", 0, 0, 0.7533]], "relaxed_in": "r²SCAN+rVV10", "before_relaxation": {"source": "a calculated one from the Alexandria database", "space_group": "R3m", "cell": {"a": 4.3, "c": 24.693}, "sites": [["Sr", "3a", 0, 0, 0], ["Sr", "3a", 0, 0, 0.175], ["Ir", "3a", 0, 0, 0.4205], ["Al", "3a", 0, 0, 0.7542]]}}, "values": {"formation_energy_eV_per_atom": -0.45, "energy_above_hull_meV_per_atom": 58, "cohesive_energy_eV_per_atom": 4.26, "band_gap_eV": 0.0, "states_at_fermi_level_per_eV_per_atom": 0.62, "unenhanced_sommerfeld_coefficient_mJ_per_K2_per_mol_of_atoms": 1.45, "density_g_per_cm3": 5.02, "volume_Å3_per_atom": 32.64, "magnetic_order": "none", "formation_energy_with_spin_orbit_eV_per_atom": -0.434, "band_gap_with_spin_orbit_eV": 0.0, "states_at_fermi_level_with_spin_orbit_per_eV_per_atom": 0.67, "dimensions_of_bonding": 2, "is_polar": true, "nearest_neighbours_Å": {"Ir–Al": 2.46, "Sr–Al": 3.27, "Sr–Ir": 3.27}, "neighbours": {"Sr1": "3 Ir at 3.27 Å and 3 Al at 3.27 Å", "Sr2": "3 Al at 3.27 Å and 3 Ir at 3.27 Å", "Ir": "3 Al at 2.46 Å and 6 Sr at 3.27 Å", "Al": "3 Ir at 2.46 Å and 6 Sr at 3.27 Å"}, "lowest_mixture_of_other_formulas": [{"formula": "IrAl", "space_group": "Pm-3m", "share_of_atoms": 0.5, "formation_energy_eV_per_atom": -1.016, "structure_is_from": "the Materials Project"}, {"formula": "Sr", "share_of_atoms": 0.5}], "energy_above_that_mixture_meV_per_atom": 58}, "notes_on_the_results": {"notes": ["The strongest bonds, judged by their lengths, form layers, and the shortest contact between those is Sr–Sr at 4.68 Å.", "The relaxed crystal is itself among the listed phases, one from Alexandria.", "No moments survive from a start with parallel spins."]}, "run_times": {"relaxation_and_ground_state": ["The learned potential PET-MAD, first guess at the structure, which DFT may not use (4 atoms): 14 s on 4 vCPUs (Intel Xeon).", "Our DFT code, r²SCAN+rVV10 single point, 3 runs (4 atoms): from 6 s (256 k-points, light settings) to 11 s (81 k-points, spin-polarised) on 4 vCPUs (Intel Xeon 6975P-C), summing to 26 s.", "Our DFT code, r²SCAN+rVV10 relaxation, 2 runs (4 atoms): 20 s (338 k-points, 6 steps) and 55 s (2,048 k-points, 4 steps) on 4 vCPUs (Intel Xeon).", "Our DFT code, r²SCAN+rVV10 single point with band energies (4 atoms, 392 k-points, bands at 180 k-points): 14 s on 4 vCPUs (AMD EPYC 9R45).", "Our DFT code, r²SCAN+rVV10 single point with density of states (4 atoms, 1,323 k-points): 9 s on 16 vCPUs (Intel Xeon).", "Our DFT code, r²SCAN+rVV10+SOC single point with density of states (4 atoms, 1,323 k-points): 3 s on one H100 GPU.", "Together these used 11 vCPU-minutes and 3 s of an H100."]}}